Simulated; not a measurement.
{"formula": "LuZnPO", "space_group": "R-3m", "property": "spin–orbit splittings at the band edges", "method": {"name": "r²SCAN with spin–orbit coupling", "program": "dft", "known_error": "In our tests on 11 semiconductors with no atom heavier than tellurium, r²SCAN's split-off energies were typically 5% under the measured ones (in Carrier and Wei, arXiv:cond-mat/0403409), while its gaps are usually too narrow, and its spin splittings have had only one test against measurement (Sakano et al., arXiv:1205.3005)."}, "notes": ["The bands, and so the gap, were made self-consistent with spin–orbit coupling, with no atom moved.", "The crystal has an inversion, which with time reversal keeps every level twofold, so no band's spins are split.", "r²SCAN puts lutetium's filled 4f level too high, so it may form the valence top here or mix into it, where a real crystal's doesn't.", "Coordinates of k are in the reciprocal axes of the conventional cell.", "The remaining notes are on the crystal's structure and ground state.", "The gap in r²SCAN is typically 20 to 30% too narrow, by our tests."], "caution": "The crystal's structure or ground state is in some doubt; see the notes after the results.", "structure": {"cell": {"a": 3.821, "c": 29.855}, "sites": [["Lu", "6c", 0, 0, 0.1209], ["Zn", "6c", 0, 0, 0.3039], ["P", "6c", 0, 0, 0.3892], ["O", "6c", 0, 0, 0.1944]], "relaxed_in": "r²SCAN", "starting_structure": "a calculated one, made by putting other elements into a structure from the Materials Project or the Crystallography Open Database and relaxing it with the learned potential PET-OMat"}, "values": {"r²SCAN_gap_without_the_coupling_eV": 1.32, "r²SCAN_gap_with_the_coupling_eV": 1.29, "valence_top_at": "zone-boundary point k = (0, 0, 1.5)", "conduction_bottom_at": "Γ", "valence_spin_splitting_meV": 0, "valence_spin_splitting_coefficient_α_eV_Å": 0, "conduction_spin_splitting_meV": 0, "conduction_spin_splitting_coefficient_α_eV_Å": 0}, "ground_state": {"method": "r²SCAN", "program": "dft", "energy_above_hull_meV_per_atom": 0, "magnetic_order": "none"}, "notes_on_the_results": {"notes": ["Without the coupling, neither edge is a threefold level that lies clear of the other bands, so no split-off energy is given.", "The remaining notes are on the crystal's structure and ground state.", "Learned potentials relaxed some other structures of this formula and put them higher, and DFT didn't calculate them, so one may still be lower."]}, "run_times": {"this_property": ["r²SCAN+SOC single point with band energies (8 atoms, 100 k-points, with a search for the band edges over many further k-points): 8 s on 16 vCPUs (Intel Xeon)."]}}